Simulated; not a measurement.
{"formula": "MgMoO4", "space_group": "C2/c", "property": "electronic permittivity and Born charges", "method": {"name": "HSE06 perturbation theory, with the ions held, on the structure from r²SCAN+rVV10", "program": "dft", "known_error": "In our tests of HSE06 on 19 crystals without moments, the electronic permittivity was typically 2% from the measured one, and at worst 35% too low."}, "notes": ["The indices and the reflectance, at normal incidence, hold well below the gap and above the vibrations, and the polarisability is by Clausius and Mossotti's relation. A single permittivity is a mean over directions, and the single index and the reflectance follow from the mean electronic permittivity. The principal indices are listed lowest first, and the birefringence is their spread.", "Tensors have x along a and y in the plane of a and b, and a Born tensor is that of the atom at its site's listed position, with a row for each direction of the field. An element's sites are numbered in the structure's order.", "The structure's stability wasn't tested in HSE06.", "The remaining notes are on the crystal's structure and ground state.", "In a wide-gap oxide of Ti, V, Nb, Ta, Mo or W, the gap in r²SCAN+rVV10 is typically 0 to 15% below the measured edge of absorption, by our tests."], "caution": "The crystal's structure or ground state is in some doubt; see the notes after the results.", "structure": {"cell": {"a": 6.279, "b": 12.014, "c": 4.828, "beta": 130.02}, "sites": [["Mg", "4e", 0, 0.0901, 0.25], ["Mo", "4e", 0, 0.5992, 0.25], ["O", "8f", 0.2171, 0.3175, 0.7317], ["O", "8f", 0.2441, 0.4587, 0.2203]], "relaxed_in": "r²SCAN+rVV10", "starting_structure": "a calculated one from the Alexandria database"}, "values": {"electronic_permittivity": 3.68, "refractive_index": 1.92, "principal_refractive_indices": [1.847, 1.897, 2.011], "birefringence": 0.164, "reflectance_below_the_gap": 0.099, "electronic_polarisability_Å3_per_formula_unit": 7.86, "electronic_permittivity_tensor": [[3.82, 0, -0.22], [0, 3.41, 0], [-0.22, 0, 3.82]], "born_charges_e": [{"site": "Mg", "mean": 2.42, "tensor": [[2.9, 0, 0.09], [0, 1.64, 0], [0.39, 0, 2.71]]}, {"site": "Mo", "mean": 4.98, "tensor": [[5.17, 0, -0.66], [0, 4.44, 0], [-1.08, 0, 5.32]]}, {"site": "O1", "mean": -1.64, "tensor": [[-2.54, 0.75, 0.05], [1.03, -1.53, -0.04], [0.23, 0.11, -0.84]]}, {"site": "O2", "mean": -2.06, "tensor": [[-1.49, 0.51, 0.24], [0.23, -1.51, -0.8], [0.12, -0.87, -3.17]]}]}, "measured": ["Measured on MgMoO4 (C2/m): refractive index 1.84 (powder, at 589 nm, greatest principal value, grain immersion in white light).", "Measured on MgMoO4 (C2/m): refractive index 1.83 (powder, at 589 nm, middle principal value, grain immersion in white light)."], "ground_state": {"method": "r²SCAN+rVV10", "program": "dft", "energy_above_hull_meV_per_atom": 45, "magnetic_order": "none"}, "notes_on_the_results": {"notes": ["Light that passes straight through the layers has indices of 1.897 and 2.011, which differ by 0.115.", "The remaining notes are on the crystal's structure and ground state.", "The crystal lies 45 meV per atom above another structure of this formula, one built by analogy with a form of ZnMoO₄, in space group P2/c.", "Another structure of this formula, a measured one (COD 2300504) in space group C2/m, lies 27 meV per atom below the crystal."]}, "run_times": {"this_property": ["HSE06 single point (12 atoms, 16 k-points): 15 s on 16 vCPUs (Intel Xeon).", "HSE06 DFPT permittivity and Born charges with their ground state (12 atoms, 16 k-points, further k-points of its own for the field's response): 46 s on 16 vCPUs (Intel Xeon).", "Together these used 16 vCPU-minutes."]}}